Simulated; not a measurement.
{"formula": "BeB2H6", "space_group": "Ibam", "property": "band gap", "method": {"name": "HSE06, without phonons or spin–orbit coupling, but for the values that name the coupling", "program": "dft"}, "notes": ["Coordinates of k are in the reciprocal axes of the conventional cell."], "caution": "The crystal's structure or ground state is in some doubt; see the notes after the results.", "structure": {"cell": {"a": 4.299, "b": 10.47, "c": 6.68}, "sites": [["Be", "4a", 0, 0, 0.25], ["B", "8j", 0.0873, 0.0792, 0], ["H", "8j", 0.096, 0.834, 0], ["H", "16k", 0.2308, 0.4099, 0.3586]], "relaxed_in": "r²SCAN+rVV10", "starting_structure": "a calculated one from the Alexandria database"}, "values": {"band_gap_eV": 6.51, "gap_type": "indirect", "valence_top_at": "Γ", "conduction_bottom_at": "zone-boundary point k = (0.5, 0.5, 0)", "least_direct_gap_eV": 6.57, "least_direct_gap_at": "zone-boundary point k = (0.5, 0.5, 0)", "band_gap_with_spin_orbit_eV": 6.51}, "ground_state": {"method": "r²SCAN+rVV10", "program": "dft", "energy_above_hull_meV_per_atom": 41, "band_gap_eV": 5.63, "magnetic_order": "none"}, "notes_on_the_results": {"notes": ["Spin–orbit coupling doesn't change the gap in r²SCAN on this structure, and so is taken not to change HSE06's.", "The remaining notes are on the crystal's structure and ground state.", "The crystal's relaxation moved far from the starting structure.", "The crystal's relaxation began in space group C2/c with 18 atoms in the primitive cell, and ended within 0.03 Å of the higher symmetry of space group Ibam."], "on_the_method": {"known_error": "In our tests on 19 crystals other than halides to which it gave over 6 eV, HSE06 missed the measured gap, mostly an edge of absorption, by 0.65 eV on average, and was usually too narrow."}}, "run_times": {"this_property": ["HSE06 single point with band energies (18 atoms, 45 k-points, bands at 8 k-points): 8 s on 16 vCPUs (AMD EPYC).", "r²SCAN single point (18 atoms, 72 k-points): 5 s on 4 vCPUs (AMD EPYC).", "r²SCAN single point (18 atoms, 288 k-points): 6 s on 16 vCPUs (AMD EPYC).", "r²SCAN single point with band energies (18 atoms, 72 k-points, bands at 124 k-points): 6 s on 16 vCPUs (AMD EPYC).", "r²SCAN single point with band energies, 2 runs (18 atoms, 72 k-points): 4 s (bands at 15 k-points) and 9 s (bands at 43 k-points) on 4 vCPUs (AMD EPYC).", "r²SCAN+SOC single point with band energies (18 atoms, 72 k-points, with a search for the band edges over many further k-points): 9 s on 16 vCPUs (AMD EPYC).", "Together these used 8.9 vCPU-minutes.", "Of these, the runs added for a study of the band edges with spin–orbit coupling (methods run: r²SCAN, r²SCAN+SOC) used 6.8 vCPU-minutes.", "A calculation may also rest on runs that weren't added for it."]}}